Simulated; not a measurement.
{"formula": "Sr2SmSbO6", "space_group": "P2_1/c", "property": "effective masses", "method": {"name": "r²SCAN without spin–orbit coupling or phonons, as the bare bands' conductivity masses, averaged over each edge's carriers at 300 K", "program": "Our DFT code and BoltzTraP2 26.3.1"}, "notes": ["A carrier's mass is the harmonic mean over directions.", "The distance to the next band is the least at one k-point, among the states within 0.1 eV of the edge.", "Real 4f levels, which are left out, can lie within the gap, and then take the place of a band edge.", "Coordinates of k are in the reciprocal axes of the conventional cell.", "The remaining notes are on the crystal's structure and ground state.", "Sm is calculated as trivalent, with its 4f electrons held in the core, so their moment and levels are left out. Its PAW file is pslibrary's, regenerated with an added f projector that was set by agreement with VASP.", "Sm's empty 4f level may really lie below the conduction band, and narrow the gap.", "The gap in r²SCAN is usually too narrow, unless a real 4f level lies inside it.", "The ground state's values with spin–orbit coupling are our DFT code's without it, plus the changes that VASP finds in r²SCAN, since our DFT code can't add it with our PAW files that hold 4f electrons in the core."], "caution": "Some of these results are doubtful; see the notes after them.", "structure": {"cell": {"a": 5.859, "b": 5.948, "c": 10.159, "beta": 124.89}, "sites": [["Sr", "4e", 0.2602, 0.0388, 0.7503], ["Sm", "2a", 0, 0, 0], ["Sb", "2d", 0.5, 0, 0.5], ["O", "4e", 0.1845, 0.0268, 0.2691], ["O", "4e", 0.2714, 0.6933, 0.0429], ["O", "4e", 0.3582, 0.2276, 0.0473]], "relaxed_in": "r²SCAN", "starting_structure": "a calculated one from the Materials Project"}, "values": {"electron_mass_mₑ": 0.47, "electron_masses_by_direction_mₑ": {"along b": 0.46, "normal to the ab plane": 0.47, "along a": 0.49}, "electron_density_of_states_mass_mₑ": 0.54, "effective_density_of_conduction_states_at_300_K_per_cm3": 9.8e+18, "conduction_bottom_at": "Γ", "distance_to_the_next_conduction_band_eV": 0.01, "hole_mass_mₑ": 6.8, "hole_masses_by_direction_mₑ": {"along b": 5.8, "at 6° from a": 7.0, "at 6° from the normal to the ab plane": 7.8}, "hole_density_of_states_mass_mₑ": 11, "effective_density_of_valence_states_at_300_K_per_cm3": 9.6e+20, "valence_top_at": "zone-boundary point k = (0, 0.5, 0.5)", "distance_to_the_next_valence_band_eV": 0.0}, "ground_state": {"method": "r²SCAN", "program": "our DFT code", "energy_above_hull_meV_per_atom": 0, "magnetic_order_without_4f_moments": "none"}, "notes_on_the_results": {"notes": ["Two bands meet at the valence top.", "The remaining notes are on the crystal's structure and ground state.", "Learned potentials relaxed some other structures of this formula and put them higher, and DFT didn't calculate them, so one may still be lower."], "on_the_method": {"known_error": "We have no test on bands as narrow as its holes', whose masses depend strongly on the functional, and whose real carriers often hop as small polarons."}}, "run_times": {"this_property": ["Our DFT code, r²SCAN single point with band energies, 6 runs (20 atoms, 36 k-points): from 10 s (bands at 35 k-points) to 18 s (bands at 320 k-points) on 16 vCPUs (AMD EPYC), summing to 88 s.", "BoltzTraP2, band interpolation and Boltzmann transport (20 atoms, 10 bands, 603 irreducible k-points): 34 s on 4 vCPUs (AMD EPYC).", "Together these used 26 vCPU-minutes."]}}